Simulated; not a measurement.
{"formula": "RbTlMgF6", "space_group": "Imma", "property": "spin–orbit splittings at the band edges", "method": {"name": "r²SCAN with spin–orbit coupling", "program": "dft", "known_error": "In our tests on 11 semiconductors with no atom heavier than tellurium, r²SCAN's split-off energies were typically 5% under the measured ones (in Carrier and Wei, arXiv:cond-mat/0403409), while its gaps are usually too narrow, and its spin splittings have had only one test against measurement (Sakano et al., arXiv:1205.3005)."}, "notes": ["The bands, and so the gap, were made self-consistent with spin–orbit coupling, with no atom moved.", "The crystal has an inversion, which with time reversal keeps every level twofold, so no band's spins are split.", "Coordinates of k are in the reciprocal axes of the conventional cell.", "The remaining notes are on the crystal's structure and ground state.", "The gap of a halide in r²SCAN is typically 25 to 35% too narrow, by our tests."], "values": {"r²SCAN_gap_without_the_coupling_eV": 3.7, "r²SCAN_gap_with_the_coupling_eV": 3.71, "valence_top_at": "near k = (0.5, 0, 0)", "conduction_bottom_at": "Γ", "valence_spin_splitting_meV": 0, "valence_spin_splitting_coefficient_α_eV_Å": 0, "conduction_spin_splitting_meV": 0, "conduction_spin_splitting_coefficient_α_eV_Å": 0}, "structure": {"cell": {"a": 7.441, "b": 7.877, "c": 10.57}, "sites": [["Rb", "4e", 0, 0.25, 0.5606], ["Tl", "4a", 0, 0, 0], ["Mg", "4c", 0.25, 0.25, 0.25], ["F", "4e", 0, 0.25, 0.284], ["F", "4e", 0, 0.25, 0.9031], ["F", "16j", 0.2249, 0.0716, 0.1161]], "relaxed_in": "r²SCAN", "starting_structure": "a calculated one from the Alexandria database"}, "ground_state": {"method": "r²SCAN", "program": "dft", "energy_above_hull_meV_per_atom": 28, "magnetic_order": "none"}, "notes_on_the_results": {"notes": ["Without the coupling, neither edge is a threefold level that lies clear of the other bands, so no split-off energy is given."]}, "run_times": {"this_property": ["r²SCAN+SOC single point with band energies (18 atoms, 3×3×3 k-mesh, with a search for the band edges over many further k-points): 17 s on 16 vCPUs (Intel Xeon)."]}}